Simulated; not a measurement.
{"formula": "ScFe2", "space_group": "P6_3/mmc", "property": "an error bar on a formation energy", "method": {"name": "BEEF-vdW's ensemble, starting from the crystal as relaxed in r²SCAN", "program": "VASP 6.6.1", "settings": {"compare": "elements"}, "run_in": "BEEF-vdW", "as_run": ["Energies in BEEF-vdW, by VASP. Each spread is one standard deviation over its ensemble of functionals, with the structures and densities held.", "The crystal was relaxed again in BEEF-vdW, from its ground state's magnetic order, and its volume fell by 0.9%."], "by_quantity": ["formation energy: BEEF-vdW, with its ensemble's spread"], "in_general": "The crystal, its elements and competing phases are relaxed in BEEF-vdW, which has an ensemble of variants (Wellendorff et al., 2012). All variants are GGAs with the same dispersion, so their spread misses shared errors. Of our 124 nonmagnetic compounds, 65% had a measured enthalpy within one spread. BEEF-vdW's formation enthalpies averaged 0.18 eV per atom too shallow for insulators, 0.12 for carbides, nitrides and borides, and about right for intermetallics. VASP gives the energies, their parts, forces and stresses, and ASE makes the ensemble's members from the parts. Our own scripts step the structures to their minima, take differences between phases, and work out the members' spread and shares."}, "notes": ["Energies in BEEF-vdW, by VASP. Each spread is one standard deviation over its ensemble of functionals, with the structures and densities held.", "It wasn't set against any competing phase.", "All the ensemble's functionals are GGAs, so its spread leaves out what a U or exact exchange would do to d or f electrons with moments. Our 124 test compounds had no moments."], "values": {"formation_energy_in_BEEF-vdW_in_eV_per_atom": -0.239, "spread_of_the_formation_energy_over_BEEF-vdW's_ensemble_in_eV_per_atom": 0.063}, "structure": {"cell": {"a": 4.989, "c": 8.134}, "sites": [["Sc", "4f", "1/3", "2/3", 0.0631], ["Fe", "2a", 0, 0, 0], ["Fe", "6h", 0.8331, 0.6662, 0.25]], "relaxed_in": "r²SCAN", "starting_structure": "a calculated one from the Materials Project"}, "notes_on_the_results": {"notes": ["The crystal was relaxed again in BEEF-vdW, from its ground state's magnetic order, and its volume fell by 0.9%.", "Formation energy: −0.239 eV per atom, with a spread of 0.063, from hcp Sc (space group P6_3/mmc, ferromagnetic in BEEF-vdW, unlike the real metal) and ferromagnetic bcc Fe (space group Im-3m)."], "on_the_method": {"uncertainty_of_the_calculation": {"formation energy": "0.06 eV per atom"}}}, "run_times": {"this_calculation": ["VASP, BEEF-vdW single point, 2 runs (12 atoms, spin-polarised): 1.9 min (48 k-points, light settings) and 5.1 min (320 k-points) on 16 vCPUs (AMD EPYC).", "The learned potential PET-OMat, finite-difference Hessian to precondition DFT's relaxation, 2 runs (12 atoms): 10 to 11 s each on 4 vCPUs (AMD EPYC).", "VASP, BEEF-vdW relaxation, 2 runs (12 atoms, spin-polarised): 18 min (144 k-points, 4 steps) and 26 min (320 k-points, 3 steps) on 16 vCPUs.", "VASP, BEEF-vdW single point with its error ensemble, 3 runs (spin-polarised): from 33 s (1 atom, 21×21×21 k-mesh) to 4.8 min (12 atoms, 320 k-points) on 16 vCPUs, summing to 6.9 min.", "Together these used 15 vCPU-hours."]}}